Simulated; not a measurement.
{"formula": "ZrSn2O6", "space_group": "P-31m", "property": "Seebeck coefficient against doping and temperature", "of": {"carriers": "electrons"}, "method": {"name": "Boltzmann equation at a constant relaxation time, on HSE06's bands with spin–orbit coupling, as our own script fitted them to its levels and r²SCAN's", "program": "The DFT code and BoltzTraP2 26.3.1", "known_error": "In our only tests with gaps over 1 eV in r²SCAN, on three oxides and TiCoSb, whose gaps reach 2.2 eV, it fell short of all 14 measured coefficients, typically by a third."}, "notes": ["BoltzTraP2 interpolated the bands from 143 k-points that symmetry leaves distinct, and misses further points near the edges by about 2 meV.", "Each mass is that of one parabolic band with as many electrons and the same conductivity or Seebeck coefficient.", "The values without an axis are for grains of all orientations side by side.", "While one sign of carrier conducts, the coefficient depends on how the relaxation time changes with energy, and not on its length. The second set of values has scattering in proportion to the density of states, which in doped crystals missed measurements by more, nearly always falling short, and sometimes had the wrong sign.", "Doping only moves the Fermi level in the static crystal's bands, which is crude at 10²¹ per cm³. Phonon drag and polarons are left out, and whether the crystal can be so doped or so heated isn't calculated.", "The remaining notes are on the crystal's structure and ground state.", "The gap in r²SCAN is typically 20 to 30% too narrow, by our tests."], "structure": {"cell": {"a": 5.266, "c": 4.579}, "sites": [["Zr", "1a", 0, 0, 0], ["Sn", "2d", "1/3", "2/3", 0.5], ["O", "6k", 0.3358, 0, 0.2594]], "relaxed_in": "r²SCAN", "starting_structure": "a calculated one from the Alexandria database"}, "values": {"net_doping_per_cm3": [1e+18, 1e+19, 1e+20, 1e+21], "seebeck_coefficient_microvolt_per_K": {"300 K": [-373, -186, -56, -68], "600 K": [-469, -276, -123, -110], "900 K": [-561, -367, -207, -144]}, "seebeck_coefficient_with_scattering_by_density_of_states_microvolt_per_K": {"300 K": [-323, -143, -30, 52], "600 K": [-412, -219, -59, 62], "900 K": [-470, -275, -98, 34]}, "seebeck_coefficient_by_axis_microvolt_per_K": {"a": {"300 K": [-373, -185, -55, -69], "600 K": [-469, -276, -124, -110], "900 K": [-561, -367, -207, -143]}, "c": {"300 K": [-373, -186, -56, -65], "600 K": [-470, -276, -123, -109], "900 K": [-561, -367, -207, -146]}}, "conductivity_over_relaxation_time_1e18_per_ohm_m_s": {"300 K": [0.07, 0.69, 6.3, 37], "600 K": [0.066, 0.65, 5.9, 34], "900 K": [0.056, 0.56, 5.0, 32]}, "conductivity_over_relaxation_time_by_axis_1e18_per_ohm_m_s": {"a": {"300 K": [0.071, 0.71, 6.4, 38], "600 K": [0.067, 0.66, 6.0, 36], "900 K": [0.057, 0.57, 5.1, 33]}, "c": {"300 K": [0.067, 0.66, 6.1, 34], "600 K": [0.063, 0.62, 5.6, 32], "900 K": [0.054, 0.53, 4.7, 30]}}, "fermi_level_above_the_conduction_band_bottom_eV": {"300 K": [-0.05, 0.03, 0.19, 0.44], "600 K": [-0.15, -0.02, 0.16, 0.41], "900 K": [-0.29, -0.11, 0.11, 0.37]}, "conductivity_mass_in_electron_masses": {"300 K": [0.4, 0.41, 0.45, 0.77], "600 K": [0.43, 0.43, 0.48, 0.82], "900 K": [0.5, 0.51, 0.57, 0.89]}, "seebeck_mass_in_electron_masses": {"300 K": [0.39, 0.39, 0.41, 2.3], "600 K": [0.41, 0.42, 0.5, 2.0], "900 K": [0.56, 0.58, 0.73, 1.9]}, "highest_power_factor_over_relaxation_time_1e10_W_per_m_K2_s": {"300 K": 17, "600 K": 42, "900 K": 65}, "doping_at_that_power_factor_per_cm3": {"300 K": 1e+21, "600 K": 1e+21, "900 K": 1e+21}, "seebeck_coefficient_at_that_power_factor_microvolt_per_K": {"300 K": -68, "600 K": -110, "900 K": -144}, "with_a_coefficient_of_at_least_100_microvolt_per_K": {"highest_power_factor_over_relaxation_time_1e10_W_per_m_K2_s": {"300 K": 2.5}, "doping_at_that_power_factor_per_cm3": {"300 K": 2e+19}, "seebeck_coefficient_at_that_power_factor_microvolt_per_K": {"300 K": -129}}, "gap_of_these_bands_eV": 5.02}, "ground_state": {"method": "r²SCAN", "program": "dft", "energy_above_hull_meV_per_atom": 99, "magnetic_order": "none"}, "notes_on_the_results": {"notes": ["The bands are r²SCAN's, corrected by a fit to HSE06's own levels at 45 k-points. Near the edges the fit misses a point that is left out of it by about 6 meV, on average.", "The bands have a gap of 5.02 eV, against a gap of 3.95 eV in r²SCAN with spin–orbit coupling.", "Within 0.3 eV of their bottom, the conduction bands have minima at Γ (one valley).", "The highest power factor is sought among the dopings of 10¹⁷ to 10²¹ per cm³ that give the coefficient the carriers' own sign, and leave the Fermi level within 0.5 eV of the gap. At 300, 600 and 900 K it is still rising at one of those limits. At 300 K its coefficient is under 100 μV/K in size, so the carriers' own conduction of heat would leave a poor thermoelectric."]}, "run_times": {"this_property": ["r²SCAN+SOC single point with band energies, 2 runs (9 atoms, 96 k-points): 9 s (bands at 52 k-points) and 16 s (bands at 141 k-points) on 16 vCPUs (AMD EPYC).", "r²SCAN+SOC single point with band energies, 2 runs (9 atoms, 96 k-points): 10 s (bands at 15 k-points) and 11 s (bands at 13 k-points) on 4 vCPUs (AMD EPYC).", "Gaussian-process model of a hybrid's correction to the bands, 3 runs: 1 s each on 4 vCPUs (AMD EPYC), summing to 3 s.", "HSE06+SOC single point with band energies, 2 runs (9 atoms, 4×4×4 k-mesh, light settings): 83 s (bands at 18 k-points) and 84 s (bands at 14 k-points) on 16 vCPUs (AMD EPYC).", "BoltzTraP2, band interpolation and Boltzmann transport (9 atoms, 9 bands, 143 irreducible k-points): 7 s on 4 vCPUs (AMD EPYC).", "BoltzTraP2, band interpolation and search for valleys (9 atoms, 9 bands, 143 irreducible k-points): 3 s on 4 vCPUs (AMD EPYC).", "Together these used 53 vCPU-minutes."]}}